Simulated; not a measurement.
{"formula": "Hf6ZnIn", "space_group": "P4/mmm", "property": "electric field gradients and quadrupole couplings", "method": {"name": "r²SCAN", "program": "dft", "known_error": "In our tests on 74 crystals, 83 quadrupole couplings of various elements lay typically 10% from the measured ones, and within 25% four times in five, though small ones can be far off."}, "notes": ["The gradients are for atoms at rest. Vzz is the tensor's principal value of largest size. A coupling is the size of eQVzz/h, for the isotope's tabulated quadrupole moment Q (Stone, IAEA, INDC(NDS)-0833, 2021). A site's number counts its element's sites in the structure's order.", "Spin–orbit coupling is left out, which can move the gradients at and beside Hf and In. In our tests it moved some heavy elements' by next to nothing, and Bi's in Bi₂Se₃ by over half."], "caution": "Some of these results are doubtful; see the notes after them.", "structure": {"cell": {"a": 4.358, "c": 8.676}, "sites": [["Hf", "1a", 0, 0, 0], ["Hf", "1b", 0, 0, 0.5], ["Hf", "4i", 0, 0.5, 0.2427], ["Zn", "1c", 0.5, 0.5, 0], ["In", "1d", 0.5, 0.5, 0.5]], "relaxed_in": "r²SCAN", "starting_structure": "a calculated one from the Alexandria database"}, "values": {"sites": {"Hf1": {"Vzz_1e21_V_per_m2": null}, "Hf2": {"Vzz_1e21_V_per_m2": -13.9, "asymmetry": 0.0, "isotope": "177Hf", "quadrupole_coupling_size_MHz": 1134, "highest_NQR_line_MHz": 243}, "Hf3": {"Vzz_1e21_V_per_m2": -7.08, "asymmetry": 0.01, "isotope": "177Hf", "quadrupole_coupling_size_MHz": 577, "highest_NQR_line_MHz": 124}, "Zn": {"Vzz_1e21_V_per_m2": -0.35, "asymmetry": 0.0, "isotope": "67Zn", "quadrupole_coupling_size_MHz": 1.03, "highest_NQR_line_MHz": 0.31}, "In": {"Vzz_1e21_V_per_m2": 0.84, "asymmetry": 0.0, "Vzz_axis": "along c", "isotope": "115In", "quadrupole_coupling_size_MHz": 15.6, "highest_NQR_line_MHz": 2.6}}}, "ground_state": {"method": "r²SCAN", "program": "dft", "energy_above_hull_meV_per_atom": 45, "magnetic_order": "none"}, "notes_on_the_results": {"notes": ["In 10²¹ V/m², Vzz comes out as +0.07 (asymmetry 0.00) at Hf1. That isn't given as a value, since it changes much with the k-points.", "By Löwdin's projections, In's p orbital along the axis of Vzz holds 0.92 electrons, and the two across it 0.89 each on average. These counts move charge from anions to cations, so they compare only between sites with like neighbours, and to about 0.03 electron. In our tests an imbalance of under 0.2 electron followed the gradient poorly.", "At Hf2, Hf3 and Zn, a coarser mesh of k-points may change the gradient by up to a quarter, or by 0.04 × 10²¹ V/m² where it is small."]}, "run_times": {"this_property": ["r²SCAN single point with electric field gradients (8 atoms, 2,366 k-points): 27 s on 16 vCPUs (Intel Xeon).", "r²SCAN single point with electric field gradients (8 atoms, 1,152 k-points): 44 s on 4 vCPUs (AMD EPYC).", "r²SCAN single point (8 atoms, 512 k-points): 35 s on 4 vCPUs (AMD EPYC).", "Together these used 12 vCPU-minutes."]}}